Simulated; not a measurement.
{"formula": "La2PtSi", "space_group": "Amm2", "property": "Bader charges", "method": {"name": "r²SCAN, with Bader's analysis of the density", "program": "our DFT code", "known_error": "In our tests on over 100 crystals, our DFT code's and VASP's mean charges of an element differed by 0.01 e in the median, and by about 0.3 e at most, in perchlorates, where our DFT code's match a calculation with all the electrons."}, "notes": ["A Bader charge is not an oxidation state: in a salt it's usually smaller, and in an alloy it also counts how the atoms share the space.", "Our own script averages the atoms' charges, and gives any maximum of the density on a bond between two like atoms of a non-metal or metalloid to those atoms.", "Electrons between the atoms, as in an electride, count as an atom's unless the density has a maximum there.", "The values leave out spin–orbit coupling."], "structure": {"cell": {"a": 4.319, "b": 4.288, "c": 11.202}, "sites": [["La", "2a", 0, 0, 0], ["La", "2b", 0.5, 0, 0.2778], ["Pt", "2a", 0, 0, 0.7129], ["Si", "2b", 0.5, 0, 0.5727]], "relaxed_in": "r²SCAN", "starting_structure": "a calculated one from the Alexandria database"}, "values": {"mean_charges_e": {"La": 1.43, "Pt": -1.71, "Si": -1.14}, "mean_basin_volumes_Å3": {"La": 23.6, "Pt": 30.2, "Si": 26.3}}, "ground_state": {"method": "r²SCAN", "program": "our DFT code", "energy_above_hull_meV_per_atom": 25, "magnetic_order": "none"}, "run_times": {"this_property": ["Our DFT code, r²SCAN single point with Bader charges (4 atoms, 2,112 k-points): 46 s on 4 vCPUs (AMD EPYC)."]}}